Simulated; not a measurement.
{"guest": "In", "face": "TiN(100)", "about": "In in place of Ti, from the face inwards. That bears on whether it gathers at the face of a growing film of TiN, or is buried in it.", "method": "Plane-wave PAW DFT in VASP 6.6.1, with its usual datasets at 450 eV. rev-vdW-DF2 made the structures, from the proposals of the learned potential PET-MAD. RPBE, BEEF-vdW and r²SCAN+rVV10 are single points on those, with all lengths scaled to each one's own lattice. The face is an ideal one, in a small cell with no other defect, and energies are electronic unless they say otherwise. The slab is Ti48N48, 10.6 Å thick with its lowest 32 atoms held, in a cell of 0.72 nm² by 24.1 Å. Its k-mesh is 3×3 for structures and 4×4 shifted for energies, which are extrapolated from a Gaussian smearing of 0.2 eV, and have a dipole correction. The slab's runs have no spin, and each state was tested for a magnet from one start in rev-vdW-DF2. Against rev-vdW-DF2's, lengths are +1.1% in RPBE, +0.6% in BEEF-vdW, +0.0% in r²SCAN+rVV10. The guest is counted from InH3 less 3/2 H2, in the gas, and the atom that it replaces from solid Ti, which needn't be in equilibrium with this compound.", "search": "One Ti atom was replaced in each of 3 of its planes. At each site, PET-MAD relaxed 32 starts up to 1.5 Å off the site, and DFT the lowest one or two that stayed within 2.4 Å of it and left the other atoms on theirs. Any structure in which whole planes of the film had slid was set aside, even if lower, since these values are for the unfaulted film. The guest may be lower between the atoms, on top of the face, or where a neighbour has filled the site, none of which is sought here, and nor is any barrier.", "known_errors": ["Our check against measurements, mostly quoted ones, had only lone atoms in pure metals, with no halogen and only two on a lattice site. It added the interstitials' zero-point energies. For the deepest H's energy against the enthalpy of solution in the bulk, in 14 cases (H), rev-vdW-DF2 was off by a mean 0.11 eV (24% of their mean size), and by 21% in the changes between them, which met our mark. The first figure is 42% in RPBE, 52% in BEEF-vdW and 23% in r²SCAN+rVV10. For the face's state against the deepest, beside the enthalpy of segregation, in 15 cases (C, S, Si and H), rev-vdW-DF2 was off by a mean 0.29 eV (23% of their mean size), and by 56% in the changes between them, which missed our mark. The first figure is 25% in RPBE, 25% in BEEF-vdW and 30% in r²SCAN+rVV10. Those on a lattice site were off by 0.70 eV (50%) and 0.75 eV (79%), against measurements that we had marked beforehand as weak.", "In random samples, the differences between a case's states and tops moved by a mean 0.01 eV (1% of their mean size) and at most 0.10 eV, in 174 cases, with two more k-points each way in rev-vdW-DF2. Lone atoms' formation energies then moved by a mean 0.01 eV (1% of their mean size) and at most 0.14 eV, in 171 cases. The Bader charges' grid wasn't tested.", "Our DFT code, a second code with its own datasets, differed on the energies between states and tops by a mean 0.02 eV (1% of their mean size) and at most 0.14 eV, in 122 cases, and in r²SCAN+rVV10 by a mean 0.02 eV (1% of their mean size) and at most 0.15 eV, in 122 cases. It didn't repeat the formation energies.", "On lattice sites, a larger slab moved those differences in rev-vdW-DF2 by a mean 0.11 eV (13% of their mean size) and at most 0.53 eV, in 18 cases, and the formation energies by a mean 0.09 eV (5% of their mean size) and at most 0.59 eV, in 20 cases.", "Between the atoms, a larger slab moved those differences in rev-vdW-DF2 by a mean 0.08 eV (4% of their mean size) and at most 0.37 eV, in 9 cases, and the formation energies by a mean 0.05 eV (4% of their mean size) and at most 0.20 eV, in 9 cases.", "With three times the starts, on the same potential, 1 of 119 states and 1 of 15 tops were new or over 0.05 eV lower."], "sites": [{"site_under_the_outermost_atoms_Å": 0.2, "the_guest_lies": "beside or over the vacancy, rather than in it", "formation_energy_eV": {"rev-vdW-DF2": 1.27, "RPBE": 1.38, "BEEF-vdW": 1.0, "r²SCAN+rVV10": 1.22, "range": "0.38 eV, 31% of their mean size", "signs": "agree"}, "energy_over_that_at_4.2_Å_eV": {"rev-vdW-DF2": -2.9, "RPBE": -2.9, "BEEF-vdW": -3.01, "r²SCAN+rVV10": -2.79, "range": "0.22 eV, 8% of their mean size", "signs": "agree"}, "in_rev-vdW-DF2": {"move_off_the_site_Å": 1.5, "height_over_the_clean_face's_outermost_atoms_Å": 1.33, "nearest_neighbours_Å": {"N": [2.59, 2.59, 2.59, 2.59]}, "bader_charge_e": 0.62, "largest_move_of_a_film_atom_Å": 0.1, "it_and_its_neighbours_Å": "In 0.00 0.00 1.33; N -2.19 0.00 -0.04; N 0.00 -2.19 -0.04; N 0.00 2.19 -0.04; N 2.19 0.00 -0.04"}}, {"site_under_the_outermost_atoms_Å": 2.2, "the_guest_lies": "in the site", "formation_energy_eV": {"rev-vdW-DF2": 4.36, "RPBE": 4.47, "BEEF-vdW": 4.21, "r²SCAN+rVV10": 4.22, "range": "0.26 eV, 6% of their mean size", "signs": "agree"}, "energy_over_that_at_4.2_Å_eV": {"signs": "agree"}, "in_rev-vdW-DF2": {"move_off_the_site_Å": 0.08, "height_over_the_clean_face's_outermost_atoms_Å": -2.12, "nearest_neighbours_Å": {"N": [2.17, 2.17, 2.17, 2.17, 2.22, 2.27], "Ti": [2.94, 2.94, 2.94, 2.94]}, "bader_charge_e": 1.53, "largest_move_of_a_film_atom_Å": 0.16, "it_and_its_neighbours_Å": "In 0.00 0.00 -2.12; N 0.00 -2.17 -2.11; N -2.17 0.00 -2.11; N 2.17 0.00 -2.11; N 0.00 2.17 -2.11; N 0.00 0.00 -4.34; N 0.00 0.00 0.16; Ti -2.16 0.00 -0.12; Ti 0.00 -2.16 -0.12; Ti 2.16 0.00 -0.12; Ti 0.00 2.16 -0.12"}}, {"site_under_the_outermost_atoms_Å": 4.2, "the_guest_lies": "in the site", "formation_energy_eV": {"rev-vdW-DF2": 4.18, "RPBE": 4.28, "BEEF-vdW": 4.01, "r²SCAN+rVV10": 4.01, "range": "0.27 eV, 7% of their mean size", "signs": "agree"}, "in_rev-vdW-DF2": {"move_off_the_site_Å": 0.0, "height_over_the_clean_face's_outermost_atoms_Å": -4.25, "nearest_neighbours_Å": {"N": [2.17, 2.17, 2.17, 2.17, 2.2, 2.24]}, "bader_charge_e": 1.57, "largest_move_of_a_film_atom_Å": 0.13, "it_and_its_neighbours_Å": "In 0.00 0.00 -4.25; N -2.17 0.00 -4.27; N 0.00 2.17 -4.27; N 0.00 -2.17 -4.27; N 2.17 0.00 -4.27; N 0.00 0.00 -6.45; N 0.00 0.00 -2.01"}}], "doubts": ["Some of these results are doubtful; see the notes after them."], "notes_on_the_results": {"doubts": ["The state at 0.2 Å may be a magnet, as its test with spin gave no usable energy."]}, "run_times": ["rev-vdW-DF2 single points on a crystal at several volumes in VASP, 2 runs (2 atoms): 486 to 539 s each on 16 vCPUs (AMD EPYC).", "RPBE single points on a crystal at several volumes in VASP, 2 runs (2 atoms): 38 to 63 s each on 16 vCPUs (AMD EPYC).", "BEEF-vdW single points on a crystal at several volumes in VASP, 2 runs (2 atoms): 399 to 542 s each on 16 vCPUs (AMD EPYC).", "r²SCAN+rVV10 single points on a crystal at several volumes in VASP, 2 runs (2 atoms): 128 to 160 s each on 16 vCPUs (AMD EPYC).", "a search with the learned potential PET-MAD, 4 runs (96 atoms): 50 to 113 s each on 16 vCPUs (AMD EPYC).", "rev-vdW-DF2 relaxation of a slab in VASP, with the learned potential PET-MAD choosing the steps, 5 runs (96 atoms): 2,217 to 8,643 s each on 16 vCPUs (AMD EPYC, Intel Xeon).", "rev-vdW-DF2 single point on a slab in VASP, with Bader's charges by critic2, 4 runs (96 atoms): 1,274 to 9,811 s each on 16 vCPUs (AMD EPYC).", "RPBE, BEEF-vdW and r²SCAN+rVV10 single points on a slab in VASP, 4 runs (96 atoms): 6,830 to 11,353 s each on 16 vCPUs (AMD EPYC, Intel Xeon).", "rev-vdW-DF2 test for spin in VASP, 4 runs (96 atoms): 13,756 to 17,946 s each on 16 vCPUs (AMD EPYC, Intel Xeon).", "rev-vdW-DF2 relaxation of a molecule, and its single points in four functionals, in VASP, 2 runs (2 to 4 atoms): 132 to 344 s each on 16 vCPUs (AMD EPYC)."]}